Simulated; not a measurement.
{"formula": "NpSn2Cl8", "space_group": "C2/m", "property": "Bader charges", "method": {"name": "r²SCAN+rVV10, with Bader's analysis of the density", "program": "our DFT code", "known_error": "In our tests on over 100 crystals, our DFT code's and VASP's mean charges of an element differed by 0.01 e in the median, and by about 0.3 e at most, in perchlorates, where our DFT code's match a calculation with all the electrons."}, "notes": ["A Bader charge is not an oxidation state: in a salt it's usually smaller, and in an alloy it also counts how the atoms share the space.", "Our own script averages the atoms' charges, and gives any maximum of the density on a bond between two like atoms of a non-metal or metalloid to those atoms.", "The values leave out spin–orbit coupling.", "The remaining notes are on the crystal's structure and ground state.", "A partly filled 5f shell has several states in r²SCAN, and a calculation can end in one that is up to 0.1 eV per atom above the lowest, with another gap and another ranking of the magnetic orders.", "The ground state's moments on neptunium are the spins alone, without the orbital moments that spin–orbit coupling brings. The real moments on neptunium, and their order, may be quite different, or they may vanish.", "r²SCAN puts the filled 5f levels of neptunium too high and the empty ones too low, so the real gap may be much wider than r²SCAN's, as it was by 1.5 to 2 eV in our tests of three dioxides.", "With spin–orbit coupling a gap in r²SCAN+rVV10 is usually too narrow, so it needn't be nearer the real one than the gap without.", "r²SCAN+rVV10 can choose the wrong magnetic order, or give one to a crystal that really has none."], "caution": "The crystal's structure or ground state is in some doubt; see the notes after the results.", "values": {"mean_charges_e": {"Np": 2.31, "Sn": 1.39, "Cl": -0.64}, "mean_basin_volumes_Å3": {"Np": 18.5, "Sn": 22.3, "Cl": 31.8}}, "structure": {"cell": {"a": 11.882, "b": 8.881, "c": 6.352, "beta": 107.87}, "sites": [["Np", "2a", 0, 0, 0], ["Sn", "4i", 0.3443, 0, 0.5659], ["Cl", "4i", 0.1245, 0, 0.7387], ["Cl", "4i", 0.4239, 0, 0.2182], ["Cl", "8j", 0.1487, 0.2003, 0.2432]], "relaxed_in": "r²SCAN+rVV10", "starting_structure": "a calculated one from the Alexandria database"}, "ground_state": {"method": "r²SCAN+rVV10", "program": "our DFT code", "energy_above_hull_meV_per_atom": 61, "magnetic_order": "ferromagnetic", "kind_of_order_is_decided_in_this_method": false}, "notes_on_the_results": {"notes": ["The remaining notes are on the crystal's structure and ground state.", "The magnetic order is undecided, since the lowest states are too close to rank with confidence.", "The gap depends on the order: in r²SCAN+rVV10 and on the same k-points, another state, with opposed spins and no net moment, has a gap that is 0.06 eV wider."]}, "run_times": {"this_property": ["Our DFT code, r²SCAN+rVV10 single point with Bader charges (11 atoms, 120 k-points, spin-polarised): 91 s on 16 vCPUs (Intel Xeon)."]}}